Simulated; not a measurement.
{"formula": "Ca2OsH6", "space_group": "Fm-3m", "property": "Bader charges", "method": {"name": "r²SCAN, with Bader's analysis of the density", "program": "our DFT code", "known_error": "In our tests on over 100 crystals, our DFT code's and VASP's mean charges of an element differed by 0.01 e in the median, and by about 0.3 e at most, in perchlorates, where our DFT code's match a calculation with all the electrons."}, "notes": ["A Bader charge is not an oxidation state: in a salt it's usually smaller, and in an alloy it also counts how the atoms share the space.", "Our own script averages the atoms' charges, and gives any maximum of the density on a bond between two like atoms of a non-metal or metalloid to those atoms.", "The values leave out spin–orbit coupling.", "The remaining notes are on the crystal's structure and ground state.", "The gap in r²SCAN is typically 20 to 30% too narrow, by our tests.", "With spin–orbit coupling a gap in r²SCAN is usually too narrow, so it needn't be nearer the real one than the gap without."], "values": {"mean_charges_e": {"Ca": 1.5, "Os": -0.08, "H": -0.49}, "mean_basin_volumes_Å3": {"Ca": 13.0, "Os": 19.0, "H": 8.1}}, "structure": {"cell": {"a": 7.212}, "sites": [["Ca", "8c", 0.25, 0.25, 0.25], ["Os", "4a", 0, 0, 0], ["H", "24e", 0.2375, 0, 0]], "relaxed_in": "r²SCAN", "starting_structure": "a calculated one from the Materials Project"}, "ground_state": {"method": "r²SCAN", "program": "our DFT code", "energy_above_hull_meV_per_atom": 0, "magnetic_order": "none"}, "run_times": {"this_property": ["Our DFT code, r²SCAN single point with Bader charges (9 atoms, 432 k-points): 7 s on 4 vCPUs (Intel Xeon)."]}}